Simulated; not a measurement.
{"formula": "BOF", "space_group": "Cm", "property": "dielectric response", "method": {"name": "r²SCAN perturbation theory for the field, and r²SCAN+rVV10 finite displacements for the vibrations, at 0 K", "program": "dft", "known_error": "In our tests against measurements, in r²SCAN, electronic permittivities of main-group and closed-shell compounds were typically 4% too high (65 crystals), and static ones under 20 were 4% off (85, mostly measured at room temperature)."}, "notes": ["The indices and the reflectance, at normal incidence, hold well below the gap and above the vibrations, and the polarisability is by Clausius and Mossotti's relation. A single permittivity is a mean over directions, and the single index and the reflectance follow from the mean electronic permittivity. The principal indices are listed lowest first, and the birefringence is their spread.", "Tensors have x along a and y in the plane of a and b, and a Born tensor is that of the atom at its site's listed position, with a row for each direction of the field.", "The listed frequencies are harmonic, at Γ and transverse, with each degenerate set given once. Stability away from Γ wasn't calculated.", "The remaining notes are on the crystal's structure and ground state.", "The gap in r²SCAN+rVV10 is typically 20 to 30% too narrow, by our tests."], "caution": "Some of these results are doubtful; see the notes after them.", "structure": {"cell": {"a": 7.909, "b": 2.399, "c": 3.489, "beta": 95.72}, "sites": [["B", "2a", 0, 0, 0], ["O", "2a", 0.435, 0, 0.8631], ["F", "2a", 0.1293, 0, 0.2742]], "relaxed_in": "r²SCAN+rVV10", "starting_structure": "a calculated one from the Alexandria database"}, "values": {"static_permittivity": 3.02, "electronic_permittivity": 2.1, "ionic_permittivity": 0.92, "refractive_index": 1.45, "principal_refractive_indices": [1.354, 1.429, 1.558], "birefringence": 0.204, "reflectance_below_the_gap": 0.034, "electronic_polarisability_Å3_per_formula_unit": 2.11, "static_permittivity_tensor": [[2.29, 0, 0.08], [0, 4.26, 0], [0.08, 0, 2.52]], "electronic_permittivity_tensor": [[1.9, 0, 0.1], [0, 2.43, 0], [0.1, 0, 1.98]], "born_charges_e": [{"site": "B", "mean": 2.18, "tensor": [[1.48, 0, 0.5], [0, 3.36, 0], [0.53, 0, 1.69]]}, {"site": "O", "mean": -1.42, "tensor": [[-0.75, 0, -0.16], [0, -2.67, 0], [-0.15, 0, -0.84]]}, {"site": "F", "mean": -0.76, "tensor": [[-0.73, 0, -0.35], [0, -0.69, 0], [-0.38, 0, -0.85]]}], "infrared_active_frequencies_cm-1": [185, 391, 686, 814, 1234, 1354], "permittivity_that_each_adds": [0.01, 0.13, 0.15, 0.0, 0.48, 0.14], "other_optical_frequencies_cm-1": [], "highest_polar_longitudinal_frequency_cm-1": 1562}, "ground_state": {"method": "r²SCAN+rVV10", "program": "dft", "energy_above_hull_meV_per_atom": 81, "magnetic_order": "none"}, "notes_on_the_results": {"notes": ["Of the 0.92 that the ions add to the mean permittivity, 0.48 comes from the vibration at 1234 cm⁻¹ (kinetic energy 60% B and 40% O), 0.15 from that at 686 cm⁻¹ (73% B and 23% O) and 0.14 from that at 1354 cm⁻¹ (76% B and 18% F). The lowest vibration that adds 0.1 or more is at 391 cm⁻¹ (59% F, 25% O and 16% B), and adds 0.13. The polar vibrations' mean frequency, weighted by what each adds and taken over inverse squares, is 762 cm⁻¹. That leaves out those under 391 cm⁻¹, which together add only 0.01.", "The lowest optical vibration's kinetic energy is 54% F and 42% O, and the highest one's 76% B and 18% F.", "In this method a strain lowers the structure's energy, so it is mechanically unstable, and these values are for it undistorted.", "The remaining notes are on the crystal's structure and ground state.", "The crystal lies 81 meV per atom above another structure of this formula, one from our own calculations in space group Pbca, whose strongest bonds, judged by their lengths, form layers."]}, "run_times": {"this_property": ["r²SCAN+rVV10 finite-difference Γ-point phonons with their ground state (3 atoms, 288 k-points): 17 s on 16 vCPUs (Intel Xeon).", "r²SCAN DFPT permittivity and Born charges with their ground state (3 atoms, 288 k-points, further k-points of its own for the field's response): 9 s on 4 vCPUs (Intel Xeon).", "Together these used 5.1 vCPU-minutes."]}}